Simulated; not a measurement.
{"formula": "Na2SnS2F2", "space_group": "C2/m", "property": "spin–orbit splittings at the band edges", "method": {"name": "r²SCAN with spin–orbit coupling", "program": "dft", "known_error": "In our tests on 11 semiconductors with no atom heavier than tellurium, r²SCAN's split-off energies were typically 5% under the measured ones (in Carrier and Wei, arXiv:cond-mat/0403409), while its gaps are usually too narrow, and its spin splittings have had only one test against measurement (Sakano et al., arXiv:1205.3005)."}, "notes": ["The bands, and so the gap, were made self-consistent with spin–orbit coupling, with no atom moved.", "The crystal has an inversion, which with time reversal keeps every level twofold, so no band's spins are split.", "Coordinates of k are in the reciprocal axes of the conventional cell.", "The remaining notes are on the crystal's structure and ground state.", "The gap in r²SCAN is typically 20 to 30% too narrow, by our tests."], "values": {"r²SCAN_gap_without_the_coupling_eV": 2.2, "r²SCAN_gap_with_the_coupling_eV": 2.2, "valence_top_at": "zone-boundary point k = (1, 0, 0)", "conduction_bottom_at": "zone-boundary point k = (0.5, 0.5, 0)", "valence_spin_splitting_meV": 0, "valence_spin_splitting_coefficient_α_eV_Å": 0, "conduction_spin_splitting_meV": 0, "conduction_spin_splitting_coefficient_α_eV_Å": 0}, "structure": {"cell": {"a": 12.435, "b": 3.602, "c": 6.744, "beta": 121.65}, "sites": [["Na", "4i", 0.1991, 0, 0.6622], ["Sn", "2a", 0, 0, 0], ["S", "4i", 0.4306, 0, 0.1662], ["F", "4i", 0.1812, 0, 0.3054]], "relaxed_in": "r²SCAN", "starting_structure": "a calculated one from the Alexandria database"}, "ground_state": {"method": "r²SCAN", "program": "dft", "energy_above_hull_meV_per_atom": 23, "magnetic_order": "none"}, "notes_on_the_results": {"notes": ["Without the coupling, neither edge is a threefold level that lies clear of the other bands, so no split-off energy is given."]}, "run_times": {"this_property": ["r²SCAN+SOC single point with band energies (7 atoms, 80 k-points, with a search for the band edges over many further k-points): 12 s on 16 vCPUs (Intel Xeon)."]}}